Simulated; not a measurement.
{"formula": "Cu2MgSnS4", "space_group": "I-42m", "property": "point defect", "of": {"defect": "Cu vacancy"}, "method": {"name": "r²SCAN supercell at one k-point, searched from several starting structures in PBEsol, corrected for its size, and set against HSE06's band edges", "program": "VASP 6.6.1, with our DFT code for the band edges and the permittivity, and pydefect 0.10.1 for the correction"}, "notes": ["Charges from +1 to −1 were calculated, in a supercell of 48 atoms whose images lie 10.3 Å apart. There, at one mean-value k-point, away from Γ, VASP relaxed six defect structures with PBEsol, and then, with r²SCAN, the best at each charge that the defect held. A relaxation stops, often at its first step in the second functional, once it is predicted to gain under 4 meV more in the first or 8 meV in the second, and that gain is counted. One that runs out of steps may have up to 50 meV left. The size correction (after Kumagai and Oba) uses a static permittivity of 9.9 to 10.2 by axis.", "The remaining notes are on the crystal's structure and ground state.", "r²SCAN puts Cu's and Ag's filled d levels too high, so such a compound's gap is typically 0.6 to 1.1 eV too narrow, and can close."], "structure": {"cell": {"a": 5.523, "c": 10.813}, "sites": [["Cu", "4d", 0, 0.5, 0.25], ["Mg", "2a", 0, 0, 0], ["Sn", "2b", 0, 0, 0.5], ["S", "8i", 0.2484, 0.2484, 0.3641]], "relaxed_in": "r²SCAN", "starting_structure": "a calculated one, made by putting other elements into a structure from the Materials Project or the Crystallography Open Database and relaxing it with the learned potential PET-OMat"}, "values": {"host_band_gap_eV": 1.48, "stable_charges": [0, -1], "transition_levels": [{"charges": "0/-1", "above_valence_band_eV": 0.11, "below_conduction_band_eV": 1.37, "kind": "shallow acceptor"}], "formation_energy_with_fermi_level_at_valence_band_top_eV": {"0": 1.27, "-1": 1.38}, "formation_energy_with_fermi_level_in_mid_gap_eV": 0.64, "growth_for_these_energies": {"favours_the_defect": "most", "chemical_potentials_from_elements_at_0_K_eV": {"Cu": -0.22}, "in_equilibrium_with": ["the phases into which the crystal would decompose, in its place", "solid MgS from the Materials Project", "solid SnS from the Materials Project", "solid Cu₃SnS₄ from Alexandria", "solid Cu₂MgSn₃S₈ (structure by analogy)"]}, "opposite_growth": {"chemical_potentials_from_elements_at_0_K_eV": {"Cu": 0.0}, "in_equilibrium_with": ["the phases into which the crystal would decompose, in its place", "elemental Cu"], "adds_to_formation_energy_eV": 0.22}}, "ground_state": {"method": "r²SCAN", "program": "our DFT code", "energy_above_hull_meV_per_atom": 19, "magnetic_order": "none"}, "notes_on_the_results": {"notes": ["Aligned by the mean electrostatic potential, HSE06's valence-band top lies 0.73 eV below r²SCAN's, and its conduction-band bottom 0.11 eV above r²SCAN's, whose gap is 0.64 eV with the supercell's settings. These values leave out spin–orbit coupling, which narrows the ground state's gap by 0.03 eV. Unless it is said below, a deep level stays put while those edges move, so its depth changes by that edge's shift.", "The level (0/−1) is shallow: no deeper state of its hole was found by a search that began in PBEsol, and a hydrogen-like model with a calculated band mass of 0.83 free-electron masses binds it by roughly 0.11 eV.", "At a charge of −1, its 4 nearest S (at first 2.31 Å away) move by under 0.05 Å on average.", "These energies put the crystal 19 meV per atom above its competing phases of other formulas, which is within the functional's error, so it is taken as level with them, which narrows the chemical potentials' range or fixes them.", "With the Fermi level less than 0.10 eV below the conduction-band bottom its energy is below zero, so it would form until it had pushed the Fermi level back."], "on_the_method": {"known_error": "This sort of defect wasn't checked systematically, but donors' levels deeper than 0.1 eV were 0.4 eV from measured ones on average, and anion vacancies' 0.6 eV; formation energies were 0.5 eV off for Schottky and Frenkel pairs, nearly all in halides, and a like calculation of neutral oxygen vacancies was 0.8 eV off."}}, "run_times": {"this_property": ["Our DFT code, HSE06 single point with band energies (8 atoms, 5×5×5 k-mesh, bands at 1 k-point): 47 s on 16 vCPUs (AMD EPYC).", "Our DFT code, r²SCAN single point with band energies (8 atoms, 147 k-points, bands at 4 k-points): 9 s on 4 vCPUs (AMD EPYC).", "Our DFT code, r²SCAN DFPT Γ-point phonons, permittivity and Born charges with their ground state (8 atoms, 245 k-points, 980-point k-mesh for the density and further k-points of its own for the field's response): 80 s on 16 vCPUs (AMD EPYC).", "pydefect, finite-size charge corrections, 5 runs: 2 s each on 4 vCPUs (Intel Xeon), summing to 10 s.", "Its runs, timed or not, include those on the perfect crystal, and any on an element, but not those behind its hull of competing phases."]}}